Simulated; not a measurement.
{"formula": "AgBi5Te8", "space_group": "F-43m", "property": "surface energy and band edges", "of": {"face": "(2 1 0)", "terminations": ["half a plane of Ag, with Bi2Te3 at 0.69 Å beneath it as cut", "half a plane of Ag, with Bi2Te3 at 0.69 Å beneath it as cut"]}, "method": {"name": "r²SCAN+rVV10 on a slab", "program": "dft"}, "notes": ["The cut leaves half of one plane on each side, and a face that ends in a whole plane can have very different values.", "The cut breaks 7.6 Bi–Te (2.98 to 3.17 Å) and 1.1 Ag–Te (2.82 Å) bonds per nm², for the two new faces together.", "The slab's two sides end in the same planes, but their atoms may lie differently, so its energy and stress are their means, and any pair of numbers has one for each.", "The slab is bare and stoichiometric. A learned potential (PET-OMat) chose its cut and starting positions, from which r²SCAN+rVV10 relaxed it, with its middle held.", "The values leave out spin–orbit coupling.", "The remaining notes are on the crystal's structure and ground state.", "The ground state's two gaps alone don't show whether spin–orbit coupling has inverted the bands.", "r²SCAN+rVV10 puts Cu's and Ag's filled d levels too high, so such a compound's gap is typically 0.6 to 1.1 eV too narrow, and can close.", "With spin–orbit coupling a gap in r²SCAN+rVV10 is usually too narrow, unless the bands are inverted, so it needn't be nearer the real one than the gap without."], "caution": "Some of these results are doubtful; see the notes after them.", "structure": {"cell": {"a": 12.811}, "sites": [["Ag", "4a", 0, 0, 0], ["Bi", "4c", 0.25, 0.25, 0.25], ["Bi", "16e", 0.6308, 0.6308, 0.6308], ["Te", "16e", 0.3843, 0.3843, 0.3843], ["Te", "16e", 0.8728, 0.8728, 0.8728]], "relaxed_in": "r²SCAN+rVV10", "starting_structure": "a calculated one from the Alexandria database", "slab": {"atoms": 168, "thickness_A": 17.2, "surface_cell": {"a": 15.69, "b": 23.97, "gamma": 102.6}}}, "values": {"mean_surface_energy_J_per_m2": null, "ionisation_energy_eV": null, "electron_affinity_eV": null}, "ground_state": {"method": "r²SCAN+rVV10", "program": "dft", "energy_above_hull_meV_per_atom": 90, "magnetic_order": "none"}, "notes_on_the_results": {"notes": ["More than 3.5 Å below the face, neighbouring atoms move 1.4 Å against each other as the slab relaxes, so it may no longer be a piece of this crystal. So its figures are unreliable, and none is given as a value."], "on_the_method": {"known_error": "None applies, since it gives no value."}}, "run_times": {"this_property": ["The learned potential PET-OMat, first guess at the structure, which DFT may not use (14 atoms): 9 s on 4 vCPUs (AMD EPYC).", "The learned potential PET-OMat, screening and relaxations of candidate slabs, 5 runs (at most 128 atoms): from 69 s (1 face) to 5.8 min (8 faces) on 16 vCPUs (AMD EPYC), summing to 13 min.", "r²SCAN+rVV10 single point, 18 runs: from 7 s (14 atoms, 36 k-points) to 7.5 min (168 atoms, 4 k-points, cell with vacuum) on 16 vCPUs, summing to 43 min.", "r²SCAN+rVV10 single point, 5 runs (14 atoms): from 17 s (36 k-points) to 35 s (96 k-points) on 4 vCPUs, summing to 2.2 min.", "r²SCAN+rVV10 relaxation in a fixed cell, 5 runs (cell with vacuum): from 48 s (42 atoms, 4 k-points, 9 steps) to 41 min (168 atoms, 2 k-points, 25 steps) on 16 vCPUs, summing to 57 min.", "r²SCAN+rVV10 single point with band energies (70 atoms, 12 k-points, bands at 12 k-points, cell with vacuum): 2.4 min on 16 vCPUs (AMD EPYC).", "r²SCAN+rVV10 single point with band energies (168 atoms, 4 k-points, bands at 10 k-points, cell with vacuum): 20 min on 32 vCPUs (Intel Xeon).", "r²SCAN+rVV10 single point with band energies, 2 runs (14 atoms, bands at 1 k-point): 11 s (16 k-points) and 14 s (3×3×3 k-mesh) on 4 vCPUs (Intel Xeon).", "HSE06 single point with band energies (14 atoms, 3×3×3 k-mesh, bands at 4 k-points): 43 s on 16 vCPUs (AMD EPYC).", "Together these used 42 vCPU-hours.", "These runs were for 8 cuts of its faces together."]}}